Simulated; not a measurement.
{"formula": "Cu2CdGeTeSe3", "space_group": "Cm", "property": "point defect", "of": {"defect": "Pr on Cd's site"}, "method": {"name": "HSE06 supercell at one k-point, with the atoms held where r²SCAN+rVV10 left them after a search in PBEsol, and corrected for its size, with the 4f electrons of Pr held in the core, as many as Pr³⁺ has", "program": "VASP 6.6.1, with our DFT code for the band gap and the permittivities, and pydefect 0.10.1 for the correction", "known_error": "This sort of defect wasn't checked systematically, but donors' levels deeper than 0.1 eV were 0.3 eV from measured ones on average, and anion vacancies' 0.5 eV; any level at which the 4f shell of Pr gains or loses an electron is missing, and so is any charge that needs one."}, "notes": ["Charges from +1 to −1 were calculated, in a supercell of 48 atoms whose images lie 10.8 Å apart. There, at one mean-value k-point, away from Γ, VASP relaxed eleven defect structures with PBEsol, and then, with r²SCAN+rVV10, the best at each charge that the defect held. A relaxation stops, often at its first step in the second functional, once it is predicted to gain under 4 meV more in the first or 8 meV in the second, and that gain is counted. One that runs out of steps may have up to 50 meV left. The size correction (after Kumagai and Oba) uses a static permittivity of 12.7 to 13.5 by axis, from our DFT code's perturbation theory with r²SCAN. That functional gives this crystal a direct gap of only 0.16 eV, so the permittivity is a rough one, from a coarse k-mesh that avoids the points of high symmetry.", "The 4f electrons of Pr are held in the core, so any band edge, level or trapping that they would bring is left out.", "A shallow level's depth isn't the hybrid's own, since the model takes its mass and permittivity from the study in r²SCAN.", "The remaining notes are on the crystal's structure and ground state.", "The ground state's two gaps alone don't show whether spin–orbit coupling has inverted the bands.", "r²SCAN+rVV10 puts Cu's and Ag's filled d levels too high, so such a compound's gap is typically 0.6 to 1.1 eV too narrow, and can close."], "caution": "Some of these results are doubtful; see the notes after them.", "values": {"host_band_gap_eV": 0.8, "stable_charges": [1, 0], "transition_levels": [{"charges": "+1/0", "above_valence_band_eV": 0.8, "below_conduction_band_eV": 0.0, "kind": "shallow donor"}]}, "structure": {"cell": {"a": 8.29, "b": 8.259, "c": 6.937, "beta": 125.91}, "sites": [["Cu", "4b", 0, 0.2365, 0], ["Cd", "2a", 0.4921, 0, 0.4749], ["Ge", "2a", 0.978, 0, 0.4824], ["Te", "2a", 0.3632, 0, 0.7678], ["Se", "2a", 0.8868, 0, 0.7536], ["Se", "4b", 0.3545, 0.2704, 0.2157]], "relaxed_in": "r²SCAN+rVV10", "starting_structure": "a calculated one from the Open Quantum Materials Database"}, "ground_state": {"method": "r²SCAN+rVV10", "program": "our DFT code", "energy_above_hull_meV_per_atom": 17, "magnetic_order": "none"}, "notes_on_the_results": {"notes": ["VASP then ran HSE06 on two of the defect's structures and on the perfect cell, with the atoms held. Those are the states that were stable in r²SCAN or might become so, and the hybrid hasn't tested any other charge. The valence-band top is the perfect cell's highest level, moved by r²SCAN's step from its k-point to the true top, and the gap of 0.8 eV is HSE06's by our DFT code. These values leave out spin–orbit coupling, which narrows the ground state's gap by 0.07 eV.", "As the Fermi level rises through the gap, the defect's charge goes from +1 to 0. (+1/0) is shallow: no deeper state of its electron was found, and a hydrogen-like model with a calculated band mass of 0.084 free-electron masses binds it by under 0.01 eV. No negative state was found to be stable in the gap.", "Counting from the valence-band top, the study from r²SCAN+rVV10's energies, in the same gap, has (+1/0) shallow, under 0.01 eV from the conduction-band bottom by a hydrogen-like model.", "At a charge of +1, it has 3 Se at 2.81 to 2.88 Å, 2 Cu at 3.25 Å and 2 Te at 3.27 to 3.45 Å, where Cd had 3 Se at 2.66 Å and 1 Te at 2.80 Å, and lies 0.9 Å off the site.", "With so narrow a gap in r²SCAN the bands are far from parabolic, so the band mass is rough, and so is a shallow level's depth. Only the nearest neighbours are listed, so longer bonds may be left out."]}, "run_times": {"this_property": ["Our DFT code, r²SCAN single point, 2 runs (8 atoms): 12 s (60 k-points) and 26 s (200 k-points) on 4 vCPUs (AMD EPYC).", "Our DFT code, r²SCAN single point with band energies (8 atoms, 128 k-points, bands at 172 k-points): 19 s on 16 vCPUs (AMD EPYC).", "Our DFT code, r²SCAN single point with band energies (8 atoms, 128 k-points, bands at 15 k-points): 20 s on 4 vCPUs (AMD EPYC).", "Our DFT code, HSE06 single point with band energies, 2 runs (8 atoms, 75 k-points): 2.6 min (bands at 5 k-points) and 2.8 min (bands at 3 k-points) on 16 vCPUs (AMD EPYC).", "Our DFT code, HSE06 single point (8 atoms, 75 k-points): 73 s on 16 vCPUs (AMD EPYC).", "Our DFT code, r²SCAN single point with band energies (8 atoms, 100 k-points, bands at 4 k-points): 16 s on 4 vCPUs (AMD EPYC).", "Our DFT code, r²SCAN DFPT permittivity and Born charges with their ground state (8 atoms, 45 k-points): 3.2 min on 16 vCPUs (AMD EPYC).", "Our DFT code, r²SCAN DFPT Γ-point phonons with their ground state (8 atoms, 45 k-points): 16 min on 16 vCPUs (AMD EPYC).", "pydefect, finite-size charge corrections, 11 runs: 2 to 3 s each on 4 vCPUs (AMD EPYC), summing to 23 s.", "Its runs, timed or not, include those on the perfect crystal, and the semilocal search for the defect's structures."]}}